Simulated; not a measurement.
{"formula": "CaFeF6", "space_group": "P-1", "property": "band gap", "method": {"name": "HSE06, without phonons or spin–orbit coupling", "program": "dft", "known_error": "In our tests on 44 magnetic insulators of 3d metals, HSE06 missed the measured gap, mostly an edge of absorption, by 0.7 eV on average, and was usually too wide."}, "notes": ["The least direct gap is taken within one spin.", "HSE06's band edges were sought on its k-mesh, at points where the ground state's bands lie at or near their edges, and where its own levels pointed to a narrower gap. So a place that symmetry doesn't fix is usually taken from those bands, and is only rough.", "Coordinates of k are in the reciprocal axes of the conventional cell.", "The remaining notes are on the crystal's structure and ground state.", "r²SCAN+U can choose the wrong magnetic order, or give one to a crystal that really has none.", "With a U, an order of the d orbitals can distort a crystal far more than it really does."], "caution": "The crystal's structure or ground state is in some doubt; see the notes after the results.", "values": {"band_gap_eV": 2.19, "gap_type": "indirect", "valence_top_at": "zone-boundary point k = (0, 0, 0.5)", "conduction_bottom_at": "zone-boundary point k = (0.5, 0.5, 0)", "least_direct_gap_eV": 2.29, "least_direct_gap_at": "near k = (0.39, 0.47, 0.28)", "sizes_of_the_largest_moments_within_atomic_spheres_μB": {"Fe": 3.27, "F": 0.12}}, "structure": {"cell": {"a": 4.872, "b": 5.281, "c": 5.384, "alpha": 66.87, "beta": 67.22, "gamma": 63.71}, "sites": [["Ca", "1a", 0, 0, 0], ["Fe", "1h", 0.5, 0.5, 0.5], ["F", "2i", 0.1433, 0.7197, 0.7141], ["F", "2i", 0.2763, 0.5595, 0.2782], ["F", "2i", 0.4076, 0.1536, 0.7355]], "relaxed_in": "r²SCAN+U (U = 2.5 eV on Fe)", "starting_structure": "a calculated one from the Materials Project"}, "ground_state": {"method": "r²SCAN+U", "program": "dft", "energy_above_hull_meV_per_atom": 30, "band_gap_eV": 0.67, "magnetic_order": "ferromagnetic", "kind_of_order_is_decided_in_this_method": false}, "notes_on_the_results": {"notes": ["Both edges belong to the majority spin.", "The remaining notes are on the crystal's structure and ground state.", "The crystal's relaxation began in space group R-3 with 8 atoms in the primitive cell, and didn't keep that symmetry.", "The crystal lies 30 meV per atom above another structure of this formula, one from our own calculations in space group C2/c.", "The magnetic order is undecided, since the lowest states are too close to rank with confidence."]}, "run_times": {"this_property": ["HSE06 single point with band energies (8 atoms, 72 k-points, bands at 7 k-points, spin-polarised): 31 s on 16 vCPUs (AMD EPYC)."]}}